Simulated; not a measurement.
{"formula": "LiIO4", "space_group": "P2_1/c", "property": "electric field gradients and quadrupole couplings", "method": {"name": "r²SCAN", "program": "dft", "known_error": "In our tests on 74 crystals, 83 quadrupole couplings of various elements lay typically 10% from the measured ones, and within 25% four times in five, though small ones can be far off."}, "notes": ["The gradients are for atoms at rest. Vzz is the tensor's principal value of largest size. A coupling is the size of eQVzz/h, for the isotope's tabulated quadrupole moment Q (Stone, IAEA, INDC(NDS)-0833, 2021). A site's number counts its element's sites in the structure's order.", "Spin–orbit coupling is left out, which can move the gradients at and beside I. In our tests it moved some heavy elements' by next to nothing, and Bi's in Bi₂Se₃ by over half.", "The remaining notes are on the crystal's structure and ground state.", "The gap in r²SCAN is typically 20 to 30% too narrow, by our tests."], "values": {"sites": {"Li": {"Vzz_1e21_V_per_m2": 0.05, "asymmetry": 0.34, "isotope": "7Li", "quadrupole_coupling_size_MHz": 0.049, "highest_NQR_line_MHz": 0.025}, "I": {"Vzz_1e21_V_per_m2": -3.28, "asymmetry": 0.68, "Vzz_axis": "at 23° to its shortest bond (to O)", "isotope": "127I", "quadrupole_coupling_size_MHz": 54.6, "highest_NQR_line_MHz": 15.2}, "O1": {"Vzz_1e21_V_per_m2": 18.4, "asymmetry": 0.05, "isotope": "17O", "quadrupole_coupling_size_MHz": 11.4, "highest_NQR_line_MHz": 3.42}, "O2": {"Vzz_1e21_V_per_m2": 18.7, "asymmetry": 0.07, "isotope": "17O", "quadrupole_coupling_size_MHz": 11.6, "highest_NQR_line_MHz": 3.47}, "O3": {"Vzz_1e21_V_per_m2": 19.0, "asymmetry": 0.02, "isotope": "17O", "quadrupole_coupling_size_MHz": 11.8, "highest_NQR_line_MHz": 3.53}, "O4": {"Vzz_1e21_V_per_m2": 18.6, "asymmetry": 0.02, "isotope": "17O", "quadrupole_coupling_size_MHz": 11.5, "highest_NQR_line_MHz": 3.46}}}, "structure": {"cell": {"a": 5.264, "b": 8.531, "c": 8.355, "beta": 112.83}, "sites": [["Li", "4e", 0.0821, 0.0362, 0.333], ["I", "4e", 0.3523, 0.7048, 0.5702], ["O", "4e", 0.1313, 0.6287, 0.0208], ["O", "4e", 0.2469, 0.5787, 0.3873], ["O", "4e", 0.3032, 0.2339, 0.3724], ["O", "4e", 0.3283, 0.6024, 0.7481]], "relaxed_in": "r²SCAN", "starting_structure": "a measured one from the Crystallography Open Database"}, "ground_state": {"method": "r²SCAN", "program": "dft", "energy_above_hull_meV_per_atom": 151, "magnetic_order": "none"}, "notes_on_the_results": {"notes": ["By Löwdin's projections, I's p orbital along the axis of Vzz holds 0.85 electrons, and the two across it 0.84 each on average. These counts move charge from anions to cations, so they compare only between sites with like neighbours, and to about 0.03 electron. In our tests an imbalance of under 0.2 electron followed the gradient poorly."]}, "run_times": {"this_property": ["r²SCAN single point with electric field gradients (24 atoms, 120 k-points): 9 s on 16 vCPUs (AMD EPYC).", "r²SCAN single point (24 atoms, 120 k-points): 17 s on 16 vCPUs (AMD EPYC).", "Together these used 6.9 vCPU-minutes."]}}